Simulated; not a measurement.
{"formula": "Mg2Pt3O8", "space_group": "R-3m", "property": "spin–orbit splittings at the band edges", "method": {"name": "r²SCAN with spin–orbit coupling", "program": "dft", "known_error": "In our tests on 11 semiconductors with no atom heavier than tellurium, r²SCAN's split-off energies were typically 5% under the measured ones (in Carrier and Wei, arXiv:cond-mat/0403409), while its gaps are usually too narrow, and its spin splittings have had only one test against measurement (Sakano et al., arXiv:1205.3005)."}, "notes": ["The bands, and so the gap, were made self-consistent with spin–orbit coupling, with no atom moved.", "The crystal has an inversion, which with time reversal keeps every level twofold, so no band's spins are split.", "Coordinates of k are in the reciprocal axes of the conventional cell.", "The remaining notes are on the crystal's structure and ground state.", "In our tests on compounds of Rh, Ir, Pd, Pt or Au with oxygen or a halogen, the gap in r²SCAN was typically 30 to 50% narrower than HSE06's, which may itself be too wide."], "structure": {"cell": {"a": 6.018, "c": 14.593}, "sites": [["Mg", "6c", 0, 0, 0.353], ["Pt", "9d", 0.5, 0, 0.5], ["O", "6c", 0, 0, 0.0983], ["O", "18h", 0.1521, 0.8479, 0.2457]], "relaxed_in": "r²SCAN", "starting_structure": "a calculated one, made by putting other elements into a structure from the Materials Project or the Crystallography Open Database and relaxing it with the learned potential PET-OMat"}, "values": {"r²SCAN_gap_without_the_coupling_eV": 2.16, "r²SCAN_gap_with_the_coupling_eV": 2.17, "valence_top_at": "near k = (0.4, 0, 1.15)", "conduction_bottom_at": "near k = (0, 0.46, 0.1)", "valence_spin_splitting_meV": 0, "valence_spin_splitting_coefficient_α_eV_Å": 0, "conduction_spin_splitting_meV": 0, "conduction_spin_splitting_coefficient_α_eV_Å": 0}, "ground_state": {"method": "r²SCAN", "program": "dft", "energy_above_hull_meV_per_atom": 27, "magnetic_order": "none"}, "notes_on_the_results": {"notes": ["Without the coupling, neither edge is a threefold level that lies clear of the other bands, so no split-off energy is given."]}, "run_times": {"this_property": ["r²SCAN+SOC single point with band energies (13 atoms, 4×4×4 k-mesh, with a search for the band edges over many further k-points): 9 s on 16 vCPUs (AMD EPYC)."]}}